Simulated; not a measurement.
{"formula": "MgNb4Rh5", "space_group": "P4/mmm", "property": "relaxed structure and formation energy", "method": {"name": "r²SCAN", "program": "dft", "known_error": "On alloys and other crystals with few anions or none in our tests, it missed measured formation enthalpies by 0.05 eV per atom and volumes by 1.5% on average. Its competing phases and elements may have used any of our builds. Put on one zero, their energies agreed within 0.13 meV per atom in nine of ten, but about one magnetic run in fifty ended in another state."}, "notes": ["A learned potential took the relaxation's first steps, and DFT finished it. No distortion of lower symmetry was looked for, except any that an order of spins or orbitals brings, so the crystal may be unstable against one.", "The hull is built from a list of measured and predicted phases of these elements, in the same method. Most of those were relaxed by a learned potential and then loosely by DFT, which in a few left the potential's cell as it was.", "In our tests the cohesive energies of 22 transition metals missed by 0.4 eV per atom on average, and a compound carries its elements' errors in proportion.", "The states at the Fermi level are averaged over about 0.1 eV.", "A label such as Nb1 counts that element's sites, in the structure's order.", "The formation energy is relative to hcp Mg, bcc Nb and fcc Rh.", "Our list of phases has no other structure of this formula, so none was compared."], "structure": {"cell": {"a": 2.892, "c": 18.527}, "sites": [["Mg", "1a", 0, 0, 0], ["Nb", "2g", 0, 0, 0.1922], ["Nb", "2g", 0, 0, 0.3976], ["Rh", "1d", 0.5, 0.5, 0.5], ["Rh", "2h", 0.5, 0.5, 0.0958], ["Rh", "2h", 0.5, 0.5, 0.2951]], "relaxed_in": "r²SCAN", "before_relaxation": {"source": "a calculated one from the Alexandria database", "space_group": "P4/mmm", "cell": {"a": 2.915, "c": 18.687}, "sites": [["Mg", "1a", 0, 0, 0], ["Nb", "2g", 0, 0, 0.1929], ["Nb", "2g", 0, 0, 0.3978], ["Rh", "1d", 0.5, 0.5, 0.5], ["Rh", "2h", 0.5, 0.5, 0.096], ["Rh", "2h", 0.5, 0.5, 0.2953]]}}, "values": {"formation_energy_eV_per_atom": -0.463, "energy_above_hull_meV_per_atom": 34, "cohesive_energy_eV_per_atom": 5.93, "band_gap_eV": 0.0, "states_at_fermi_level_per_eV_per_atom": 0.79, "unenhanced_sommerfeld_coefficient_mJ_per_K2_per_mol_of_atoms": 1.87, "density_g_per_cm3": 9.76, "volume_Å3_per_atom": 15.49, "magnetic_order": "none", "dimensions_of_bonding": 3, "is_polar": false, "nearest_neighbours_Å": {"Mg–Rh": 2.71, "Nb–Rh": 2.72}, "neighbours": {"Mg": "8 Rh at 2.71 Å and 4 Mg at 2.89 Å [cuboctahedron]", "Nb1": "8 Rh (4 at 2.72 and 4 at 2.80 Å) and 4 Nb at 2.89 Å [cuboctahedron]", "Nb2": "8 Rh at 2.79 Å and 4 Nb at 2.89 Å [cuboctahedron]", "Rh1": "8 Nb at 2.79 Å and 4 Rh at 2.89 Å [cuboctahedron]", "Rh2": "4 Mg at 2.71 Å, 4 Nb at 2.72 Å and 4 Rh at 2.89 Å [cuboctahedron]", "Rh3": "8 Nb (4 at 2.79 and 4 at 2.80 Å) and 4 Rh at 2.89 Å [cuboctahedron]"}, "shortest_distances_of_other_pairs_Å": {"Mg–Nb": 3.56}, "lowest_mixture_of_other_formulas": [{"formula": "Nb2Rh", "space_group": "P4_2/mnm", "share_of_atoms": 0.42, "formation_energy_eV_per_atom": -0.365, "structure_is_from": "Alexandria"}, {"formula": "Mg2NbRh3", "space_group": "P-3m1", "share_of_atoms": 0.3, "formation_energy_eV_per_atom": -0.604, "structure_is_by_analogy": true}, {"formula": "NbRh3", "space_group": "P6_3/mmc", "share_of_atoms": 0.28, "formation_energy_eV_per_atom": -0.582, "structure_is_from": "the Materials Project"}], "energy_above_that_mixture_meV_per_atom": 34}, "notes_on_the_results": {"notes": ["No lower state came from starting with parallel or opposed spins."]}, "run_times": {"relaxation_and_ground_state": ["The learned potential PET-MAD, first guess at the structure, which DFT may not use (10 atoms): 11 s on 4 vCPUs (AMD EPYC).", "r²SCAN single point, 11 runs: from 9 s (10 atoms, 196 k-points, light settings) to 31 s (20 atoms, 98 k-points, spin-polarised, light settings) on 4 vCPUs (AMD EPYC), summing to 3.2 min.", "r²SCAN relaxation (10 atoms, 242 k-points, 5 steps): 25 s on 4 vCPUs (AMD EPYC).", "r²SCAN relaxation (10 atoms, 576 k-points, 5 steps): 14 s on 16 vCPUs (AMD EPYC).", "r²SCAN single point with band energies (10 atoms, 392 k-points, bands at 171 k-points): 12 s on 16 vCPUs (AMD EPYC).", "Together these used 22 vCPU-minutes."]}}